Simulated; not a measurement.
{"formula": "Na5Co3F12", "space_group": "P-62m", "property": "magnetic ground state among collinear orders", "method": {"name": "r²SCAN+U (U = 2.3 eV on Co)", "program": "dft", "known_error": "On oxides and halides with a U in our tests, it told rightly whether a magnet has a net moment or is an antiferromagnet in 158 of 184, missed measured ordered moments by 0.3 μB on average, and gave an order to 10 of 11 that really have none. Its competing phases and elements may have used any of our builds. Put on one zero, their energies agreed within 0.13 meV per atom in nine of ten, but about one magnetic run in fifty ended in another state."}, "notes": ["The moments are spins alone, and a site's is that within a sphere whose radius is about 0.4 of its atom's shortest bond.", "A label such as F1 counts that element's sites, in the structure's order."], "caution": "Some of these results are doubtful; see the notes after them.", "values": {"magnetic_order": "ferromagnetic", "kind_of_order_is_decided_in_this_method": false, "net_moment_μB_per_formula_unit": 10.0, "magnetisation_T": 0.49, "site_moments_μB": {"Co": 2.81, "F1": 0.1, "F2": 0.09, "F3": 0.06}, "spin_polarisation_at_fermi_level_percent": -100, "whole_band_gap_of_the_insulating_spin_eV": 5.75, "list_of_orders": [{"order": "parallel spins", "energy_meV_per_magnetic_atom": 0}, {"order": "spins opposed in none of the Co–Co pairs at 3.17 Å, 1/3 at 5.37 Å and 2/3 at 5.39 Å", "energy_meV_per_magnetic_atom": 0.3}, {"order": "spins opposed in none of the Co–Co pairs at 3.17 Å, 2/3 at 5.37 Å and 2/3 at 5.39 Å", "energy_meV_per_magnetic_atom": 0.6}, {"order": "spins opposed in none of the Co–Co pairs at 3.17 Å, 2/3 at 5.37 Å and none at 5.39 Å", "energy_meV_per_magnetic_atom": 0.6}, {"order": "spins opposed in all of the Co–Co pairs at 3.17 Å, none at 5.37 Å and none at 5.39 Å", "energy_meV_per_magnetic_atom": 22}]}, "structure": {"cell": {"a": 9.308, "c": 3.173}, "sites": [["Na", "2c", "1/3", "2/3", 0], ["Na", "3f", 0.2887, 0, 0], ["Co", "3g", 0.6659, 0, 0.5], ["F", "3f", 0.5326, 0, 0], ["F", "3f", 0.8048, 0, 0], ["F", "6k", 0.2051, 0.4453, 0.5]], "relaxed_in": "r²SCAN+U (U = 2.3 eV on Co)", "starting_structure": "a calculated one from the Alexandria database"}, "ground_state": {"method": "r²SCAN+U", "program": "dft", "energy_above_hull_meV_per_atom": 16}, "notes_on_the_results": {"notes": ["By their coarse meshes of k-points, the list's energies can be several meV off.", "The polarisation is averaged over about 0.1 eV, and is negative since it favours the minority spin.", "The magnetic order is undecided, since the lowest states are too close to rank with confidence. One of them has opposed spins and no net moment, and the values are for another.", "This is the lowest state found from ten collinear starts. The list's distances and energies, per Co, are from rougher runs with fewer k-points, on the structure relaxed from parallel spins. With the full k-points, and relaxed only where that promised a gain, the best other state lies 0.3 meV per Co higher. The best other state turns over less often than the simplest orders do, as with two layers up and two down, or unevenly, as with one spin in four. Against parallel spins, the lowest of the simplest lies at +22 meV per Co with the full k-points. The list leaves out further states, from +7.9 up.", "The electrons with a U may settle in several states, and this is the lowest that a search found in this cell.", "It is a half-metal, with its gap in the majority spin.", "The crystal comes out as a metal with its U, which suits insulators: a U favours moments, and an order of charges or orbitals that would open a gap can be missed."]}}